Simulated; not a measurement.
{"formula": "Ru2Si3", "space_group": "Pbcn", "property": "relaxed structure and ground state", "method": {"name": "SCAN", "program": "VASP 6.6.1", "in_general": "The crystal is relaxed with density functional theory in VASP, a plane-wave PAW code, using SCAN, a meta-GGA functional, with spin. DFT starts from a learned potential's guess (PET-MAD or PET-OMat) where that lies near the starting structure, and from the starting structure too where the guess goes far. A few collinear magnetic orders are tried wherever a moment survives, and the relaxation keeps the starting symmetry unless such an order lowers it. All this is at 0 K, for perfectly ordered crystals, without zero-point energy, spin–orbit coupling, a Hubbard U or long-range dispersion forces. VASP gives the energies, forces and stresses, and our own optimiser moves the atoms and the cell, with the stress corrected for the finite cutoff."}, "values": {"volume_Å3_per_atom": 13.54, "density_g_per_cm3": 7.02, "formation_energy_eV_per_atom": -0.669, "band_gap_eV": 0.63, "least_direct_gap_eV": 0.63, "magnetic_order": "none"}, "structure": {"cell": {"a": 11.026, "b": 8.905, "c": 5.517}, "sites": [["Ru", "4c", 0, 0.0396, 0.25], ["Ru", "4c", 0, 0.576, 0.25], ["Ru", "8d", 0.2455, 0.1874, 0.2351], ["Si", "8d", 0.0743, 0.2064, 0.9435], ["Si", "8d", 0.1303, 0.3932, 0.395], ["Si", "8d", 0.1796, 0.0626, 0.5848]], "relaxed_in": "SCAN", "starting_structure": "a calculated one from the Materials Project", "before_relaxation": {"space_group": "Pbcn", "cell": {"a": 11.091, "b": 8.951, "c": 5.543}, "sites": [["Ru", "4c", 0, 0.0399, 0.25], ["Ru", "4c", 0, 0.5762, 0.25], ["Ru", "8d", 0.2456, 0.1878, 0.2369], ["Si", "8d", 0.0741, 0.2056, 0.9418], ["Si", "8d", 0.1321, 0.3962, 0.3963], ["Si", "8d", 0.1797, 0.0628, 0.5868]]}}, "notes_on_the_results": {"notes": ["Relaxed Ru₂Si₃: space group Pbcn, 40 atoms in the primitive cell, 13.54 Å³ per atom, 7.02 g/cm³", "Neighbours: Ru1 has 8 Si at 2.36 to 2.72 Å and 4 Ru (2 at 2.85 and 2 at 3.01 Å). Ru2 has 6 Si (2 at 2.31, 2 at 2.36 and 2 at 2.44 Å) and 4 Ru (2 at 2.98 and 2 at 3.07 Å). Ru3 has 7 Si at 2.34 to 2.51 Å and 4 Ru (3 at 2.98 and 1 at 3.01 Å). Si1 has 5 Ru at 2.36 to 2.57 Å and 3 Si (1 at 2.63, 1 at 2.69 and 1 at 2.77 Å). Si2 has 4 Ru at 2.31 to 2.44 Å and 2 Si at 2.73 and 2.79 Å. Si3 has 5 Ru at 2.34 to 2.72 Å and 4 Si at 2.63 to 2.79 Å.", "Formation energy: −0.669 eV per atom, from hcp Ru (space group P6_3/mmc) and Si (space group Fd-3m).", "Magnetism: no moments survive from a start with parallel spins.", "Band gap (SCAN): 0.63 eV, direct, at Γ."]}, "run_times": {"this_calculation": ["The learned potential PET-MAD, first guess at the structure, which DFT may not use (40 atoms): 13 s on 4 vCPUs (AMD EPYC).", "VASP, SCAN single point (40 atoms, 8 k-points, spin-polarised, light settings): 21 min on 4 vCPUs (AMD EPYC).", "VASP, SCAN single point, 2 runs (40 atoms): 12 min (54 k-points) and 16 min (64 k-points) on 16 vCPUs (AMD EPYC).", "The learned potential PET-OMat, finite-difference Hessian to precondition DFT's relaxation (40 atoms): 16 s on 4 vCPUs (AMD EPYC).", "VASP, SCAN relaxation (40 atoms, 24 k-points, 5 steps): 27 min on 16 vCPUs (AMD EPYC).", "VASP, SCAN single point with band energies (40 atoms, 54 k-points, bands at 73 k-points): 49 min on 16 vCPUs (AMD EPYC).", "Together these used 29 vCPU-hours."]}}